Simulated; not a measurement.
{"formula": "Ag6CoF12", "space_group": "P-1", "property": "magnetic ground state among collinear orders", "method": {"name": "r²SCAN+U (U = 2.3 eV on Co)", "program": "dft", "known_error": "On oxides and halides with a U in our tests, it told rightly whether a magnet has a net moment or is an antiferromagnet in 158 of 184, missed measured ordered moments by 0.3 μB on average, and gave an order to 10 of 11 that really have none. Its competing phases and elements may have used one too. Put on one zero, their energies agreed within 0.13 meV per atom in nine of ten, but about one magnetic run in fifty ended in another state."}, "notes": ["The moments are spins alone, and a site's is that within a sphere whose radius is about 0.4 of its atom's shortest bond.", "A label such as Ag3 counts that element's sites, in the structure's order.", "The polarisation is averaged over about 0.1 eV.", "With a U, an order of the d orbitals can distort a crystal far more than it really does."], "caution": "Some of these results are doubtful; see the notes after them.", "structure": {"cell": {"a": 6.581, "b": 6.588, "c": 6.616, "alpha": 99.61, "beta": 100.1, "gamma": 100.07}, "sites": [["Ag", "2i", 0.1427, 0.2931, 0.5889], ["Ag", "2i", 0.2974, 0.5998, 0.1397], ["Ag", "2i", 0.4003, 0.8582, 0.7046], ["Co", "1a", 0, 0, 0], ["F", "2i", 0.0184, 0.9334, 0.7054], ["F", "2i", 0.0672, 0.2847, 0.9856], ["F", "2i", 0.1626, 0.627, 0.4223], ["F", "2i", 0.2949, 0.9809, 0.0679], ["F", "2i", 0.3686, 0.5664, 0.8195], ["F", "2i", 0.4196, 0.164, 0.6125]], "relaxed_in": "r²SCAN+U (U = 2.3 eV on Co)", "starting_structure": "a calculated one from the Alexandria database"}, "values": {"magnetic_order": "ferrimagnetic", "kind_of_order_is_decided_in_this_method": true, "net_moment_μB_per_formula_unit": 1.0, "magnetisation_T": 0.043, "site_moments_μB": {"Ag3": -0.32, "Ag1": -0.38, "Ag2": -0.21, "Co": 3.07, "F3": -0.12, "F5": -0.13, "F6": -0.13, "F4": 0.04, "F2": 0.11}, "spin_polarisation_at_fermi_level_percent": 100, "whole_band_gap_of_the_insulating_spin_eV": 1.23, "list_of_orders": [{"order": "parallel spins on Co with Ag opposed", "energy_meV_per_magnetic_atom": -84}, {"order": "spins opposed in all of the Co–Co pairs at 6.60 Å", "energy_meV_per_magnetic_atom": -17.5}, {"order": "parallel spins", "energy_meV_per_magnetic_atom": 0}, {"order": "spins opposed in 1/3 of the Co–Co pairs at 6.60 Å", "energy_meV_per_magnetic_atom": 104}]}, "ground_state": {"method": "r²SCAN+U", "program": "dft", "energy_above_hull_meV_per_atom": 3}, "notes_on_the_results": {"notes": ["By their coarse meshes of k-points, the list's energies can be several meV off.", "The crystal's relaxation began in space group R-3 with 19 atoms in the primitive cell, and didn't keep that symmetry.", "The pairs that F bridges at over 140° are Ag–F–Co at 3.92 Å (140°) and 3.96 Å (141 to 144°), all opposed.", "This is the lowest state found from 20 collinear starts. The list's distances and energies, per Co, are from rougher runs with fewer k-points, on one structure close to the final one. With the two compared states relaxed and with the full k-points, the best other state whose large spins aren't parallel lies 44 meV per Co higher. The list leaves out further states, from +51 up.", "The electrons with a U may settle in several states, and this is the lowest that a search found in this cell. The orbitals with a U have less symmetry than the starting structure, and the atoms were free to follow.", "It is a half-metal, with its gap in the minority spin.", "The crystal comes out as a metal with its U, which suits insulators: a U favours moments, and an order of charges or orbitals that would open a gap can be missed."]}}